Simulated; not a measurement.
{"step": "Ir(Me-amd)(CO)* → Ir(CO)* + Me-amd*", "abbreviations": {"Me-amd": "N,N'-dimethylacetamidinate, C4H9N2"}, "face": "Ir(111)", "about": "Part of a network of reactions for the thermal atomic layer deposition of Ir on itself. The slab was cut from the crystal at rev-vdW-DF2's lattice (a = 3.859 Å), and is 11.1 Å thick, with its lowest 67% of atoms held. In rev-vdW-DF2's tests of this slab with Cl, CO and an adatom, a finer k-mesh than the energies' moved an energy of adsorption by up to 0.02 eV (1.0%), a wider cell (where the site was the same) by 0.05 eV (2.3%), and more held layers by 0.06 eV (2.9%), where the percentages are of those energies' mean size.", "method": "Plane-wave PAW DFT in our DFT code. rev-vdW-DF2 made the structures and vibrations, from starts that learned potentials proposed, and r²SCAN+rVV10, optB88-vdW and RPBE are single points on those structures. optB88-vdW is close kin to rev-vdW-DF2, so their agreement shows little, and RPBE has no dispersion, so it binds large fragments too weakly. A star marks what is adsorbed. Each fragment is alone in its cell on a clean face, where a film that grows is crowded and rough. Energies are electronic, with no zero-point energy unless they say so. The slab is Ir96, with its lowest 64 atoms held, in a cell of 1.03 nm² by 30 Å, with a dipole correction. Its k-mesh is 2×2 shifted for structures and 3×3 shifted for energies, which are extrapolated from a Gaussian smearing of 0.2 eV. Each energy had a search for lower electronic states. rev-vdW-DF2's also tested for a magnet, and the other methods have spin only where it found one. Wavenumbers are with the slab held still, so by the reduced mass the stretch of a bond to one of its atoms is too low, by up to about half where that atom is much the lighter. Reactants and products are each at their lowest found, and apart, from runs that aren't among those timed here. Atoms count as bonded within 1.22 times the sum of their covalent radii plus 0.1 Å, and hollows of different stacking aren't told apart.", "search": "The learned potential PET-MAD began 32 scans, and refined the lowest, which it also tried at 24 other places. Another learned potential climbed from 32 copies of the lowest tops. DFT tried 2 of the lowest paths, and a lower one may exist. Moves between sites and conformers are taken to be faster than the step. One calculator jumped between all these structures, which is the likely cause of any warning on its trajectory's energy.", "known_errors": ["Against 15 barriers of small molecules on Ru, Rh, Ir and NiAl, derived from measurements (three are those of functionals that match molecular beams, one of them RPBE), the mean absolute error was 0.41 eV (46% of the mean size) in rev-vdW-DF2, 0.50 (55%) in r²SCAN+rVV10, 0.35 (39%) in optB88-vdW and 0.16 (18%) in RPBE. On average rev-vdW-DF2 put the 7 from the gas 0.56 eV (77%) too low, the 5 splittings on the surface 0.29 eV (31%) too low and the 3 recombinations 0.28 eV (22%) too high. In rev-vdW-DF2, 29 differences between them of over 0.2 eV (0.87 on average) were 58% off, and 86% had the right sign. So rev-vdW-DF2 missed our pass mark (0.2 eV and 25%, with differences under 50% off and 85% right in sign). RPBE met it. Trends between faces are barely tested. No measured case had a halogen, a precursor or a large ligand, or was on Mo or a silicide.", "In all 26 whole reactions that were checked against tabulated enthalpies (of metal halides, carbonyls and RuO₄), all four methods put the way from the gaseous precursor to the film too far uphill, by a mean 1.6 to 1.9 eV a molecule (47% to 57% of the mean size). Their spread doesn't show this error, and how it's shared among the steps is unknown.", "A random 162 steps were searched again on PET-MAD alone, about three times as hard and from another seed. In rev-vdW-DF2 its top was over 0.1 eV lower (about 14% of a typical barrier) in 24, and that much higher in 11. Only 10 of the lower ones were converged saddles that lead to the products, and those were at most 0.5 eV lower.", "As a test of the program alone, VASP made r²SCAN+rVV10 single points on the same structures for 1099 steps of smaller fragments without spin. Its barriers differed from our DFT code's by a mean 0.004 eV (0.6% of their mean size), and by at most 0.03."], "outcome": "The top is a saddle that was converged on DFT's forces, with a negative curvature along its mode. DFT relaxations from its two sides gave the structures before and after it. Those could stop at 0.05 eV/Å, so either may be a shelf and no true minimum.", "top_above_the_reactants_eV": {"rev-vdW-DF2": 0.23, "r²SCAN+rVV10": 0.27, "optB88-vdW": 0.19, "RPBE": 0.07, "range": "0.20 eV, 105% of their mean size (0.08 eV without RPBE)"}, "reaction_energy_eV": {"rev-vdW-DF2": 0.19, "r²SCAN+rVV10": 0.24, "optB88-vdW": 0.18, "RPBE": -0.14, "range": "0.38 eV, 203% of their mean size (0.06 eV without RPBE)", "signs": "differ, but only by RPBE's"}, "rates": {"about": "By transition-state theory, at kT/h over the highest in free energy of the top and the two sides, with no tunnelling, diffusion or count of equivalent paths. Where two fragments meet, a constant is per site, and is to be multiplied by both coverages. The adsorbate's atoms vibrate harmonically on a rigid slab, with imaginary modes and those under 50 cm⁻¹ raised to that, which understates the entropy of what is loosely bound.", "°C": [200, 300, 400], "forward": {"rev-vdW-DF2_zero_point_change_to_the_top_eV": -0.01, "rev-vdW-DF2_prefactor_over_the_top_at_300_°C_per_s": "2.3e+13", "log10_rate_constant_per_s": {"rev-vdW-DF2": [11.0, 11.5, 11.8], "r²SCAN+rVV10": [10.5, 11.1, 11.4], "optB88-vdW": [11.4, 11.7, 12.0], "RPBE": [12.7, 12.8, 12.9], "range": [2.2, 1.7, 1.5], "range_without_RPBE": [0.9, 0.6, 0.6]}}, "backward": {"rev-vdW-DF2_zero_point_change_to_the_top_eV": -0.01, "rev-vdW-DF2_prefactor_over_the_top_at_300_°C_per_s": "1.5e+12", "log10_rate_constant_per_s": {"rev-vdW-DF2": [11.9, 11.9, 12.0], "r²SCAN+rVV10": [11.9, 12.0, 12.0], "optB88-vdW": [12.1, 12.1, 12.1], "RPBE": [10.0, 10.4, 10.7], "range": [2.1, 1.7, 1.4], "range_without_RPBE": [0.2, 0.2, 0.1]}}}, "in_rev-vdW-DF2": {"apart": {"Ir(Me-amd)(CO)*": "Ir to 3 Ir; N to 1 Ir (×2); C to 1 Ir", "Ir(CO)*": "Ir to 3 Ir", "Me-amd*": "N to 1 Ir (×2)"}, "along_the_path": {"before": {"eV_against_the_top_on_the_structures_mesh": -0.02, "parting_Ir1–N6_Å": 2.34, "bonded": "Ir to 3 Ir; N to 1 Ir (×2)"}, "top": {"eV_against_the_top_on_the_structures_mesh": 0.0, "parting_Ir1–N6_Å": 2.65, "bonded": "Ir to 3 Ir; N to 1 Ir (×2)"}, "after": {"eV_against_the_top_on_the_structures_mesh": -0.03, "parting_Ir1–N6_Å": 3.18, "bonded": "Ir to 3 Ir; N to 1 Ir (×2)"}}, "at_the_top": {"bonds_to_the_slab_Å": {"Ir1–Ir(s)": [2.51, 2.58, 2.6], "N6–Ir(s)": [2.09], "N12–Ir(s)": [2.07]}, "own_bonds_Å": {"C2–N6": 1.48, "N6–C7": 1.38, "C7–C8": 1.51, "C7–N12": 1.32, "N12–C13": 1.47, "Ir1–C17": 1.85, "C17–O18": 1.17}, "bader_charge_e": -0.2, "bader_charges_e": {"Ir1": 0.21, "C2": 0.31, "N6": -0.99, "C7": 0.98, "C8": 0.02, "N12": -1.06, "C13": 0.31, "C17": 0.87, "O18": -1.12}, "work_function_eV": {"clean": 5.75, "with_it": 4.53}, "d_band_centre_of_the_bonded_atoms_when_clean_eV": -2.13, "largest_move_of_a_slab_atom_Å": 0.13, "wavenumbers_cm-1": "31i 39 44 56 82 93 109 120 140 164 179 195 218 269 278 314 398 424 457 479 512 523 546 623 809 952 1001 1006 1070 1074 1093 1108 1126 1300 1351 1371 1391 1401 1406 1416 1425 1436 1468 1490 1932 2908 2914 2953 2963 2979 3008 3019 3040 3068", "structure_Å": "Ir1 0.00 0.00 1.99; C2 -0.98 -3.06 2.94; H3 -1.00 -2.64 3.96; H4 -1.88 -2.72 2.42; H5 -1.01 -4.17 3.00; N6 0.21 -2.64 2.17; C7 1.42 -2.71 2.83; C8 1.44 -2.50 4.33; H9 1.40 -3.47 4.86; H10 2.35 -1.98 4.63; H11 0.59 -1.90 4.65; N12 2.55 -2.92 2.18; C13 3.79 -3.00 2.97; H14 3.65 -3.58 3.89; H15 4.16 -1.98 3.22; H16 4.56 -3.49 2.37; C17 -1.01 0.56 3.43; O18 -1.67 0.93 4.32; Ir(s) -1.41 -0.64 0.01; Ir(s) 1.49 -0.61 -0.03; Ir(s) 0.05 1.78 0.09; Ir(s) 0.06 -2.99 0.12; Ir(s) 2.77 -2.99 0.13"}}, "run_times": ["a search for a fragment's poses with the learned potential PET-MAD (114 atoms): 949 s on 16 vCPUs (AMD EPYC).", "a search for a step's saddles with the learned potential PET-MAD (114 atoms): 1,877 s on 16 vCPUs (AMD EPYC).", "rev-vdW-DF2 search for a saddle and its ends in our DFT code, with the learned potential PET-MAD choosing the steps (114 atoms): 1,169 s on 16 vCPUs (Intel Xeon).", "rev-vdW-DF2 relaxation of a slab in our DFT code (96 atoms): 58 s on 16 vCPUs (AMD EPYC).", "rev-vdW-DF2 single point on a slab in our DFT code, with a search for lower electronic states, 3 runs (96 to 114 atoms): 37 to 1,185 s each on 16 vCPUs (AMD EPYC, Intel Xeon).", "r²SCAN+rVV10 single point on a slab in our DFT code, with a search for lower electronic states, 2 runs (96 to 114 atoms): 276 to 614 s each on 16 vCPUs (AMD EPYC, Intel Xeon).", "optB88-vdW single point on a slab in our DFT code, with a search for lower electronic states, 2 runs (96 to 114 atoms): 70 to 159 s each on 16 vCPUs (AMD EPYC, Intel Xeon).", "RPBE single point on a slab in our DFT code, with a search for lower electronic states, 2 runs (96 to 114 atoms): 52 to 99 s each on 16 vCPUs (AMD EPYC, Intel Xeon).", "searches for saddles and their ends with a learned potential, and not DFT (114 atoms): 21 s on one shared H100.", "rev-vdW-DF2 force constants of an adsorbate by finite differences in our DFT code, 3 runs (114 atoms): 947 to 2,297 s each on 16 vCPUs (AMD EPYC, Intel Xeon)."]}